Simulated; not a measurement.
{"formula": "LiY2Ti2O5S2", "space_group": "Immm", "property": "optical response and colour of a metal", "method": {"name": "r²SCAN", "program": "dft", "known_error": "In our tests on 21 metals, its reflectance near 633 nm missed the measured one by 4 percentage points in the median, but by 19 to 28 in copper, TiN and AuAl₂, and in an earlier test by 38 in VN."}, "notes": ["The spectrum is that of independent particles, without local fields or spin–orbit coupling. The free electrons' damping isn't calculated, but taken as 0.1 eV. The transitions between bands are smeared by 0.1 eV, and their lifetimes, which would smooth peaks and dips, are left out.", "A reflectance is a flat surface's at normal incidence, and the colour is that of its mirror reflection in daylight. They and ε are means over polarisations. The film is free-standing and has that mean ε, and the sunlight is AM1.5G. The sphere is far smaller than the wavelength, and a value for a range is a mean over photon energy.", "These are the figures of the magnetic order that is given, and can change much with that order. The plasma energy and colour can be far off if the moments are false.", "The lowest plasmon is taken as the first energy at which ε₁ rises through zero with an ε₂ under 2, or under 5 if that zero is sharp. The strongest peak of energy loss can lie far higher.", "The remaining notes are on the crystal's structure and ground state.", "Without a U, r²SCAN can turn an insulating oxide or halide with moments into a metal."], "caution": "The crystal's structure or ground state is in some doubt; see the notes after the results.", "values": {"unscreened_plasma_energy_of_free_electrons_eV": 1.95, "least_unscreened_plasma_energy_over_polarisations_eV": 0.27, "polarisation_of_plasmon_and_onset": "along b", "lowest_plasmon_eV": 1.19, "interband_onset_eV": 2.99, "width_of_clear_window_above_plasmon_eV": 1.8, "reflectance_percent": {"450 nm": 19, "550 nm": 16, "633 nm": 13, "650 nm": 13}, "permittivity_at_633_nm": {"ε1": 4.6, "ε2": 0.13}, "interband_ε2": {"0.5 eV": 2.0, "0.75 eV": 4.3, "1 eV": 4.6, "1.25 eV": 1.8, "1.5 eV": 0.23, "2 eV": 0.07, "3 eV": 1.1, "5 eV": 5.5}, "colour_CIELAB": {"L*": 47, "a*": -1, "b*": -8, "C*": 8}, "sunlight_absorbed_by_an_opaque_piece_percent": 79, "daylight_through_a_10_nm_film_percent": 93, "width_of_hyperbolic_range_eV": 0.5, "absorption_of_a_small_sphere_in_water_um2_per_um3": {"400 to 700 nm": 1.2, "700 to 1350 nm": 7.8}, "mean_interband_ε2_from_800_to_2500_nm": 2.8}, "structure": {"cell": {"a": 3.839, "b": 3.929, "c": 22.213}, "sites": [["Li", "2a", 0, 0, 0], ["Y", "4j", 0.5, 0, 0.1642], ["Ti", "4j", 0.5, 0, 0.415], ["O", "2d", 0.5, 0, 0.5], ["O", "4i", 0, 0, 0.0925], ["O", "4i", 0, 0, 0.3978], ["S", "4j", 0.5, 0, 0.2957]], "relaxed_in": "r²SCAN", "starting_structure": "a measured one from the Crystallography Open Database"}, "ground_state": {"method": "r²SCAN", "program": "dft", "energy_above_hull_meV_per_atom": 46, "magnetic_order": "ferromagnetic", "kind_of_order_is_decided_in_this_method": false}, "notes_on_the_results": {"notes": ["The free electrons' plasma energy is 1.95 eV (1.8 along a, 2.8 along b and 0.3 along c). The plasmon is given for light polarised along b, where the crystal conducts best. With the transitions between bands, the lowest plasmon lies at 1.19 eV, where that polarisation's ε₁ rises through zero and ε₂, with the free electrons' part, is 0.54. By axis, the lowest plasmons are: 0.86 eV along a, 1.19 eV along b and 1.37 eV along c.", "Up to 8 eV, the mean ε₂ of the transitions between bands has local peaks of 4.8 at 0.9 eV and 10 at 6.0 eV. For light polarised along b, the ε₂ of the transitions between bands first reaches 1 at 2.99 eV. It stays under 1 from the plasmon up to 2.99 eV, which is a clear window of 1.80 eV.", "At 633 nm, depending on the polarisation, it reflects 14% along a, 11% along b and 14% along c, a contrast of 3 points.", "Between 0.5 and 5 eV, a small sphere of it in water absorbs with its most prominent peak at 0.95 eV, where its cross-section for each volume is 30 μm² per μm³ and ε is −3.4 + 1.3i for the polarisation that absorbs most. The sphere's plasmon needs ε₁ near −3.5 and a small ε₂.", "From 0.3 eV, the lowest energy that is looked at, to 0.80 eV the crystal is hyperbolic: ε₁ is negative for one polarisation and positive for another, and in both larger in size than ε₂. The loss matters least at 0.57 eV, where ε is −5.5 + 4.0i along a, −18 + 4.7i along b and 15 + 3.5i along c. Its upper end is set by the positive ε₁, and just beyond it ε is 12 + 12i along c.", "The remaining notes are on the crystal's structure and ground state.", "The magnetic order is undecided, since the lowest states are too close to rank with confidence. DFT often gives a metal weak moments that the real one lacks, so this one's may not be real.", "The ground state's Fermi level lies about 0.8 eV above a gap of about 1.4 eV, with 1 electron between them for every 12 atoms."]}, "run_times": {"this_property": ["r²SCAN single point with independent-particle optics (12 atoms, 800 k-points, 73 empty bands, spin-polarised): 42 min on 16 vCPUs (AMD EPYC)."]}}